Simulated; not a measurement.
{"formula": "C14H34B18CoOS4", "space_group": "P1", "property": "magnetic ground state among collinear orders", "method": {"name": "r²SCAN+rVV10", "program": "dft", "known_error": "On insulators without a U in our tests, it told rightly whether a magnet has a net moment or is an antiferromagnet in 124 of 135, missed measured ordered moments by 0.4 μB on average, and gave an order to 9 of 22 that really have none. Its competing phases and elements may have used any of our builds. Put on one zero, their energies agreed within 0.13 meV per atom in nine of ten, but about one magnetic run in fifty ended in another state."}, "notes": ["The moments are spins alone, and a site's is that within a sphere whose radius is about 0.4 of its atom's shortest bond.", "A label such as C9 counts that element's sites, in the structure's order.", "This is the lowest state found from eight collinear starts."], "caution": "Some of these results are doubtful; see the notes after them.", "structure": {"cell": {"a": 6.908, "b": 9.574, "c": 10.955, "alpha": 73.13, "beta": 84.73, "gamma": 76.43}, "sites": [["Co", "1a", -0.0021, -0.0002, 0.0018], ["H", "1a", 0.0238, 0.2077, 0.2909], ["H", "1a", 0.0646, 0.3073, 0.639], ["H", "1a", 0.1079, 0.6076, 0.6002], ["H", "1a", 0.1464, 0.6942, 0.1027], ["H", "1a", 0.1613, 0.8875, 0.4674], ["H", "1a", 0.1726, 0.1859, 0.0516], ["H", "1a", 0.2357, 0.8285, 0.883], ["H", "1a", 0.2853, 0.9946, 0.6444], ["H", "1a", 0.243, 0.3062, 0.4447], ["H", "1a", 0.2725, 0.1025, 0.847], ["H", "1a", 0.2872, 0.4423, 0.6008], ["H", "1a", 0.3239, 0.6173, 0.5022], ["H", "1a", 0.3778, 0.9238, 0.049], ["H", "1a", 0.4093, 0.7128, 0.2851], ["H", "1a", 0.4261, 0.0308, 0.2408], ["H", "1a", 0.3987, 0.1462, 0.4128], ["H", "1a", 0.4887, 0.2416, 0.5031], ["H", "1a", 0.5141, 0.7645, 0.4895], ["H", "1a", 0.5583, 0.1117, 0.0524], ["H", "1a", 0.6212, 0.8482, 0.5824], ["H", "1a", 0.5762, 0.9821, 0.7461], ["H", "1a", 0.6192, 0.3033, 0.7019], ["H", "1a", 0.677, 0.3899, 0.4876], ["H", "1a", 0.7069, 0.8625, 0.1626], ["H", "1a", 0.7263, 0.5593, 0.384], ["H", "1a", 0.7572, 0.6836, 0.5485], ["H", "1a", 0.7348, 0.9912, 0.3753], ["H", "1a", 0.7516, 0.2036, 0.1143], ["H", "1a", 0.8399, 0.7772, 0.96], ["H", "1a", 0.8542, 0.1128, 0.5342], ["H", "1a", 0.8922, 0.3875, 0.3877], ["H", "1a", 0.9118, 0.3082, 0.8908], ["H", "1a", 0.9803, 0.6775, 0.3715], ["H", "1a", 0.9962, 0.7924, 0.7089], ["B", "1a", 0.0141, 0.7909, 0.3018], ["B", "1a", 0.0023, 0.2024, 0.701], ["B", "1a", 0.0379, 0.0953, 0.262], ["B", "1a", 0.1001, 0.8008, 0.1426], ["B", "1a", 0.1211, 0.911, 0.359], ["B", "1a", 0.1319, 0.0219, 0.6994], ["B", "1a", 0.2617, 0.807, 0.2584], ["B", "1a", 0.2763, 0.9931, 0.2357], ["B", "1a", 0.7257, 0.011, 0.7684], ["B", "1a", 0.7283, 0.0823, 0.903], ["B", "1a", 0.7512, 0.1984, 0.7421], ["B", "1a", 0.8556, 0.9007, 0.1723], ["B", "1a", 0.8729, 0.9712, 0.3043], ["B", "1a", 0.8701, 0.8955, 0.901], ["B", "1a", 0.8743, 0.0912, 0.1472], ["B", "1a", 0.8853, 0.0885, 0.6441], ["B", "1a", 0.9109, 0.1992, 0.8594], ["B", "1a", 0.9623, 0.9037, 0.7419], ["C", "1a", 0.1046, 0.9165, 0.8533], ["C", "1a", 0.1192, 0.0908, 0.1128], ["C", "1a", 0.1275, 0.0867, 0.8305], ["C", "1a", 0.2454, 0.9274, 0.1105], ["C", "1a", 0.2676, 0.5606, 0.5948], ["C", "1a", 0.374, 0.5773, 0.7], ["C", "1a", 0.3968, 0.2568, 0.4227], ["C", "1a", 0.4734, 0.3514, 0.3031], ["C", "1a", 0.4826, 0.5272, 0.9303], ["C", "1a", 0.5046, 0.4785, 0.0617], ["C", "1a", 0.5224, 0.6514, 0.6894], ["C", "1a", 0.6078, 0.7414, 0.5709], ["C", "1a", 0.6211, 0.4264, 0.2906], ["C", "1a", 0.7348, 0.4412, 0.3936], ["O", "1a", 0.5417, 0.1159, 0.965], ["S", "1a", 0.3079, 0.4844, 0.8536], ["S", "1a", 0.3598, 0.3687, 0.1626], ["S", "1a", 0.6277, 0.6387, 0.8311], ["S", "1a", 0.68, 0.523, 0.1365]], "relaxed_in": "r²SCAN+rVV10", "starting_structure": "a measured one from the Crystallography Open Database"}, "values": {"magnetic_order": "ferromagnetic", "kind_of_order_is_decided_in_this_method": false, "net_moment_μB_per_formula_unit": 1.0, "magnetisation_T": 0.017, "site_moments_μB": {"C9": 0.05, "C10": 0.05, "S1": 0.05, "S2": 0.05, "S3": 0.05, "S4": 0.05}}, "ground_state": {"method": "r²SCAN+rVV10", "program": "dft", "energy_above_hull_meV_per_atom": 202}, "notes_on_the_results": {"notes": ["Its moments are too faint for the states to be ranked, so the kind of order isn't decided.", "Its volume ends 6% smaller than in the measured structure from which it began. The calculation leaves out thermal and zero-point expansion.", "In r²SCAN+rVV10, a gap as narrow as this crystal's is often half the real one, or less."]}}